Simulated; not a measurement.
{"formula": "Cu2MgIn2S5", "space_group": "Cm", "property": "phonon spectrum", "method": {"name": "harmonic phonons by finite displacements in r²SCAN", "program": "The DFT code for the forces and phonopy 4.13 for the interpolation, with our own scripts for the force constants and sums", "known_error": "In our tests of r²SCAN on insulators without moments, the highest optical frequency at Γ, without any longitudinal shift, was typically 1.3% from the measured one (91 crystals) and the entropy at 298 K 1.2% (62), with nine in ten within about 6 and 4%, but one soft polar mode was 30% too low."}, "notes": ["The force constants are from frozen waves at 14 distinct wavevectors, on a superlattice that is at least 13 Å across.", "The LO–TO splitting is from Born charges and ε∞ found by perturbation theory with r²SCAN.", "The optical frequencies at Γ are without the shift of the longitudinal modes.", "The sums over the modes are given whether or not the crystal survives to each temperature, and leave out anharmonicity and thermal expansion.", "An instability between the calculated wavevectors could be missed, as could a weak one to a uniform strain.", "The Debye temperature is that of a Debye spectrum with the same mean frequency, and can lie far from the usual one, which rests on the sound waves.", "The dispersion's lines are in the reciprocal axes of the conventional cell, and run from Γ up to the wave that doubles the primitive cell. A point with * is interpolated, which is least sure for the lowest branches, and can make a real mode imaginary. At ζ = 0 the longitudinal modes have their shift for that direction.", "Wavevectors q are in the reciprocal axes of the conventional cell.", "The remaining notes are on the crystal's structure and ground state.", "r²SCAN puts Cu's and Ag's filled d levels too high, so such a compound's gap is typically 0.6 to 1.1 eV too narrow, and can close."], "structure": {"cell": {"a": 20.493, "b": 3.955, "c": 5.513, "beta": 105.53}, "sites": [["Cu", "2a", 0, 0, 0], ["Cu", "2a", 0.1956, 0, 0.1993], ["Mg", "2a", 0.4039, 0, 0.4137], ["In", "2a", 0.596, 0, 0.6058], ["In", "2a", 0.7974, 0, 0.8161], ["S", "2a", 0.0983, 0, 0.3319], ["S", "2a", 0.2946, 0, 0.5332], ["S", "2a", 0.4984, 0, 0.7833], ["S", "2a", 0.6975, 0, 0.9841], ["S", "2a", 0.904, 0, 0.1547]], "relaxed_in": "r²SCAN", "starting_structure": "a calculated one, made by putting other elements into a structure from the Materials Project or the Crystallography Open Database and relaxing it with the learned potential PET-OMat"}, "values": {"has_imaginary_modes": false, "highest_frequency_cm-1": 396, "optical_frequencies_at_gamma_cm-1": [48, 57, 67, 73, 81, 86, 91, 93, 121, 135, 166, 179, 230, 246, 247, 248, 276, 282, 291, 297, 298, 311, 322, 330, 337, 346, 382], "highest_longitudinal_frequency_at_gamma_cm-1": 396, "frequencies_at_zone_boundary_cm-1": {"q = (1, 0, 0)": [27, 32, 43, 50, 62, 66, 71, 73, 85, 91, 95, 103, 136, 170, 178, 230, 239, 247, 264, 278, 282, 289, 298, 303, 320, 326, 331, 343, 346, 393], "q = (1, 0, 1/2)": [50, 54, 56, 56, 60, 63, 65, 67, 76, 88, 110, 124, 128, 174, 176, 237, 250, 250, 252, 260, 279, 291, 294, 306, 319, 329, 332, 340, 347, 383], "q = (0, 0, 1/2)": [51, 54, 55, 55, 61, 61, 66, 68, 79, 88, 109, 122, 129, 172, 177, 237, 239, 250, 259, 264, 279, 290, 294, 309, 317, 328, 330, 342, 347, 384], "q = (1/2, 1/2, 1/2)": [54, 59, 65, 70, 74, 77, 85, 93, 101, 112, 139, 142, 172, 175, 197, 243, 264, 267, 276, 283, 297, 299, 309, 315, 317, 319, 329, 334, 343, 373], "q = (1/2, 1/2, 0)": [62, 65, 68, 72, 76, 81, 83, 86, 98, 115, 141, 142, 156, 183, 200, 246, 263, 275, 280, 282, 287, 301, 306, 308, 318, 322, 334, 335, 346, 375]}, "dispersion_cm-1": {"(ζ, 0, 0)": {"ζ = 0": [0, 0, 0, 48, 57, 67, 73, 81, 86, 91, 93, 121, 135, 168, 179, 230, 247, 248, 255, 278, 282, 294, 298, 298, 319, 324, 331, 347, 348, 392], "ζ = 1/2": [15, 25, 41, 42, 60, 64, 67, 78, 88, 91, 95, 113, 136, 169, 179, 230, 242, 247, 261, 278, 282, 291, 298, 301, 320, 325, 331, 346, 347, 393], "ζ = 1": [27, 32, 43, 50, 62, 66, 71, 73, 85, 91, 95, 103, 136, 170, 178, 230, 239, 247, 264, 278, 282, 289, 298, 303, 320, 326, 331, 343, 346, 393]}, "(0, ζ, 0)": {"ζ = 0": [0, 0, 0, 48, 57, 68, 73, 81, 86, 91, 93, 121, 135, 166, 179, 239, 246, 248, 253, 276, 287, 291, 297, 311, 312, 323, 330, 337, 363, 382], "ζ = 1/2": [59, 65, 69, 72, 77, 81, 83, 85, 99, 115, 140, 142, 156, 183, 200, 246, 263, 275, 279, 283, 287, 301, 305, 308, 318, 322, 334, 335, 346, 375], "ζ = 1": [27, 32, 43, 50, 62, 66, 71, 73, 85, 91, 95, 103, 136, 170, 178, 230, 239, 247, 264, 278, 282, 289, 298, 303, 320, 326, 331, 343, 346, 393]}, "(0, 0, ζ)": {"ζ = 0": [0, 0, 0, 48, 57, 67, 73, 81, 86, 91, 93, 121, 135, 167, 180, 230, 247, 247, 250, 281, 282, 297, 298, 299, 314, 324, 331, 346, 347, 391], "ζ = 1/4*": [35, 40, 46, 56, 58, 64, 66, 71, 83, 90, 91, 126, 133, 171, 177, 234, 245, 248, 256, 271, 281, 287, 296, 311, 315, 324, 330, 345, 347, 387], "ζ = 1/2": [51, 54, 55, 55, 61, 61, 66, 68, 79, 88, 109, 122, 129, 172, 177, 237, 239, 250, 259, 264, 279, 290, 294, 309, 317, 328, 330, 342, 347, 384]}}, "density_of_states": {"bin_width_cm-1": 20, "percent_of_modes": [0, 1, 6, 15, 8, 4, 5, 2, 5, 2, 0, 1, 7, 7, 8, 10, 9, 3, 3, 1]}, "mean_frequency_cm-1": 201, "mean_frequency_by_element_cm-1": {"Cu": 106, "Mg": 259, "In": 124, "S": 258}, "debye_temperature_of_the_mean_frequency_K": 385, "widest_gap_cm-1": 30, "branch_groups": [{"branches": 15, "range_cm-1": [0, 200], "kinetic_energy_percent": {"Cu": 37, "In": 33, "S": 21}}, {"branches": 14, "range_cm-1": [230, 366], "kinetic_energy_percent": {"S": 81}}, {"branches": 1, "range_cm-1": [373, 396], "kinetic_energy_percent": {"Mg": 53, "S": 46}}], "zero_point_energy_meV_per_atom": 37.3, "vibrational_free_energy_meV_per_atom": {"50 K": 37, "100 K": 33, "200 K": 14, "298 K": -14, "600 K": -142, "1000 K": -371}, "vibrational_entropy_J_per_K_mol_atoms": {"50 K": 4.2, "100 K": 11.2, "200 K": 23.2, "298 K": 31.8, "600 K": 48.4, "1000 K": 60.9}, "isochoric_heat_capacity_J_per_K_mol_atoms": {"50 K": 7.1, "100 K": 13.6, "200 K": 20.4, "298 K": 22.7, "600 K": 24.3, "1000 K": 24.7}, "isochoric_specific_heat_at_298_K_J_per_g_K": 0.419, "mean_on_site_force_constant_N_per_m": {"Cu": 53, "Mg": 113, "In": 155, "S": 139}, "rms_displacement_along_one_axis_at_298_K_Å": {"Cu": 0.137, "Mg": 0.115, "In": 0.107, "S": 0.104}, "rms_displacement_along_one_axis_at_0_K_Å": {"Cu": 0.056, "Mg": 0.06, "In": 0.041, "S": 0.052}, "rms_displacement_by_axis_at_298_K_Å": {"Cu": {"a": 0.135, "b": 0.131, "c": 0.142}, "Mg": {"a": 0.115, "b": 0.115, "c": 0.116}, "In": {"a": 0.105, "b": 0.105, "c": 0.11}, "S": {"a": 0.104, "b": 0.105, "c": 0.103}}}, "ground_state": {"method": "r²SCAN", "program": "dft", "energy_above_hull_meV_per_atom": 23, "magnetic_order": "none"}, "notes_on_the_results": {"notes": ["The zone's boundary is listed only where a wave doubles the cell. The softest mode there has 48% of its kinetic energy on In, 27% on Cu and 25% on S, and moves the atoms mostly along b."]}, "run_times": {"this_property": ["r²SCAN single point, 358 runs: from 11 s (10 atoms, 288 k-points) to 1.8 min (40 atoms, 72 k-points) on 16 vCPUs, summing to 4.8 h.", "r²SCAN DFPT permittivity and Born charges with their ground state (10 atoms, 192 k-points, further k-points of its own for the field's response): 7 s on one H100 GPU.", "phonopy, phonon spectrum and thermal properties from given force constants (10 atoms): 4 s on 4 vCPUs (AMD EPYC).", "phonopy, phonon density of states from given force constants (10 atoms): 2 s on 4 vCPUs (AMD EPYC).", "phonopy, phonon dispersion from given force constants (10 atoms): 1 s on 4 vCPUs (AMD EPYC).", "Together these used 77 vCPU-hours and 7 s of an H100."]}}